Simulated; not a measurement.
{"formula": "Rb2HfTeO6", "space_group": "Fm-3m", "property": "refractive index and optical absorption", "method": {"name": "r²SCAN by independent particles, moved to HSE06's gap, without excitons, local fields, phonons or spin–orbit coupling", "program": "dft", "known_error": "In our tests on 54 crystals with direct gaps over 1.2 eV, it missed the refractive index measured below the gap by 3% on average, while Abbe numbers were about a quarter too high, and absorption near the edge was often only half the measured."}, "notes": ["If p, d or f levels of Te form a band edge, spin–orbit coupling mixes them, which can brighten a weak or forbidden transition, though not one that parity forbids.", "The onsets share the error of HSE06's gap. In our tests on 150 semiconductors to which it gave 1 to 4 eV, HSE06 missed the measured gap by 0.3 eV on average, and was up to about 1 eV too narrow in ionic ones.", "The remaining notes are on the crystal's structure and ground state.", "The gap in r²SCAN is typically 20 to 30% too narrow, by our tests."], "structure": {"cell": {"a": 8.106}, "sites": [["Rb", "8c", 0.25, 0.25, 0.25], ["Hf", "4a", 0, 0, 0], ["Te", "4b", 0.5, 0.5, 0.5], ["O", "24e", 0.2597, 0, 0]], "relaxed_in": "r²SCAN", "starting_structure": "a calculated one from the Alexandria database"}, "values": {"refractive_index_at_long_wavelengths": 1.95, "electronic_permittivity": 3.8, "refractive_index_at_589_nm": 1.98, "abbe_number": 39, "onset_of_direct_absorption_at_1_per_μm_eV": 4.9, "onset_above_band_gap_eV": 0.92, "onset_of_direct_absorption_at_10_per_μm_eV": 5.25, "direct_absorption_at_589_nm_per_μm": 0, "efficiency_of_an_ideal_solar_cell_0.5_μm_thick_by_direct_absorption_percent": 0.0}, "ground_state": {"method": "r²SCAN", "program": "dft", "energy_above_hull_meV_per_atom": 14, "magnetic_order": "none"}, "notes_on_the_results": {"notes": ["Every transition is moved up by 1.13 eV, which makes the least direct gap 4.01 eV, as in HSE06. The band gap in HSE06 is 3.98 eV, and without phonons nothing is absorbed between the two.", "The transition across r²SCAN's least direct gap, at X, is forbidden or nearly so: its Kane energy 2|p|²/m is under 0.01 eV. The first transition at that point whose mean Kane energy is 1 eV or more lies 1.19 eV higher.", "Direct absorption that is under 1 per μm, but can still matter in a thick piece, begins at the least direct gap of 4.01 eV.", "Up to 11 eV, the mean ε₂, smoothed by 0.1 eV, has peaks of 2.1 at 5.8 eV, 4.8 at 7.3 eV, 5.9 at 7.8 eV and 3.3 at 9.7 eV."]}, "run_times": {"this_property": ["HSE06 single point (10 atoms, 4×4×4 k-mesh): 8 s on 16 vCPUs (AMD EPYC).", "r²SCAN single point with independent-particle optics (10 atoms, 5×5×5 k-mesh, 83 bands, k·p interpolation between the k-points): 43 s on 4 vCPUs (Intel Xeon).", "r²SCAN single point with independent-particle optics (10 atoms, 5×5×5 k-mesh, 1 k-point for the optics, 22 empty bands): 12 s on 4 vCPUs (Intel Xeon).", "Together these used 5.8 vCPU-minutes."]}}